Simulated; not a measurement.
{"material": "amorphous Si₅₉Ge₂₄Al₁₇ oxide", "nominal_atomic_percent": {"Al": 5.83, "Ge": 8.23, "O": 65.69, "Si": 20.24}, "how_its_cells_were_made": "The learned potential PET-MAD-S 1.6 cooled 6 melts of about 99 atoms (starting temperature 3800 to 4400 K) at 84 to 96 K/ps, with its pressure corrected to DFT's, to 45% of their starting temperature, and then to 300 K in a few ps. VASP, in r²SCAN+rVV10 without spin, then relaxed each glass's atoms and volume at 0 K. Springs kept the hot anions from pairing. So fast a quench leaves more disorder than a real glass has, and the composition may really crystallise or unmix.", "cell": "Number 4 of 6. One cell's values scatter about the glass's.", "atoms_in_the_cell": {"Al": 6, "Ge": 8, "O": 65, "Si": 20}, "structure": {"method": "A learned potential's quench, last relaxed in r²SCAN+rVV10 by our DFT code.", "cubic_cell_side_angstrom": 11.371, "positions_angstrom": {"Al": [[4.44, 2.38, 7.61], [9.29, 8.76, 0.52], [5.12, 11.16, 2.78], [6.32, 9.25, 0.97], [10.55, 0.49, 4.58], [3.63, 1.62, 1.41]], "Ge": [[4.96, 10.95, 8.66], [5.46, 6.7, 8.9], [3.84, 5.7, 2.82], [0.88, 9.51, 10.58], [6.71, 2.07, 0.71], [8.38, 10.14, 3.08], [4.57, 11.1, 5.67], [4.55, 8.1, 4.84]], "O": [[9.07, 4.11, 3.66], [8.42, 9.03, 7.2], [5.93, 5.52, 10.08], [9.1, 8.9, 2.2], [5.35, 1.32, 1.81], [5.52, 3.13, 11.37], [3.99, 7.37, 3.36], [0.58, 8.0, 9.83], [7.55, 2.51, 5.11], [8.45, 6.36, 7.7], [2.04, 6.27, 7.52], [6.73, 7.91, 8.88], [6.15, 7.71, 5.51], [4.86, 5.99, 7.36], [6.71, 10.96, 8.95], [9.39, 8.1, 9.37], [7.52, 2.75, 2.12], [10.47, 3.18, 9.96], [9.86, 3.62, 1.18], [7.93, 5.35, 1.56], [10.17, 10.59, 5.77], [9.2, 0.21, 3.4], [2.77, 3.07, 1.25], [0.5, 11.04, 9.76], [10.64, 9.93, 0.13], [10.92, 6.05, 6.71], [0.79, 0.31, 3.98], [2.97, 0.36, 5.52], [10.42, 1.23, 0.22], [9.08, 4.26, 6.23], [7.69, 0.01, 6.12], [7.14, 7.17, 3.24], [8.11, 2.5, 10.92], [6.87, 0.39, 0.09], [5.56, 1.39, 6.59], [3.32, 0.52, 2.9], [7.75, 9.53, 11.19], [8.12, 9.23, 4.69], [5.44, 5.35, 2.2], [4.56, 9.81, 4.34], [5.78, 0.49, 4.41], [3.95, 0.96, 8.55], [5.22, 3.41, 8.72], [3.58, 4.56, 10.53], [4.46, 9.99, 10.04], [2.23, 2.51, 4.2], [4.69, 9.98, 1.24], [3.49, 3.22, 6.44], [3.58, 4.75, 4.24], [8.77, 6.75, 5.24], [1.35, 4.51, 5.64], [10.09, 7.27, 0.26], [3.41, 7.89, 6.12], [9.12, 11.26, 9.78], [10.18, 2.1, 5.11], [1.12, 4.51, 11.0], [4.89, 10.12, 7.08], [0.79, 4.15, 8.24], [2.7, 5.64, 1.49], [6.38, 7.53, 0.89], [3.9, 7.6, 8.89], [2.31, 9.44, 0.14], [10.66, 5.72, 9.54], [3.22, 0.54, 0.12], [6.73, 10.2, 2.47]], "Si": [[10.5, 11.36, 10.6], [3.64, 10.4, 0.02], [0.15, 4.36, 9.71], [5.1, 4.09, 10.14], [7.54, 7.6, 4.7], [9.66, 2.67, 11.26], [0.92, 5.22, 7.02], [6.77, 1.21, 5.54], [7.6, 10.96, 10.28], [9.34, 5.81, 6.46], [9.04, 3.19, 5.0], [3.49, 6.93, 7.43], [8.58, 3.97, 2.13], [6.69, 6.33, 1.91], [2.26, 0.9, 4.13], [8.7, 10.13, 6.08], [2.55, 4.41, 0.39], [10.54, 7.19, 10.11], [8.22, 7.84, 8.28], [2.7, 3.72, 5.16]]}}, "density": {"method": "The volume that VASP's r²SCAN+rVV10 gave after the learned potential's quench.", "known_error": "It was 4% from the measured density (root mean square) in 45 oxide glasses and dense films.", "g_per_cm3": 2.65}, "thermal_conductivity": {"method": "Calculated by the harmonic theory of Allen and Feldman, in r²SCAN+rVV10 without spin, by our plane-wave PAW DFT code. That relaxed the cell's atoms again at its volume, to 0.003 eV/Å, and found its force constants by perturbation theory, at 500 eV and Γ. They were interpolated to 4×4×4 wavevectors, with the long-ranged forces of the Born charges. A mode's diffusivity sums its couplings to the others by the heat flux, and we gave that sum's delta function a Gaussian's standard deviation of 1.5 meV, which is four spacings of the lower half of the modes. The modes have Bose–Einstein statistics, and the structure is frozen at every temperature. Anharmonicity, the long free paths of sound waves, any electrons' heat and a film's interfaces are left out.", "known_error": "It usually reads low, and it failed its check on films. For about 55 bulk oxide glasses at room temperature, it gave a median 0.8 of the measured value, and 0.65 to 1.1 for eight in ten. About a quarter of those were measured as diffusivities, which we multiplied by our own heat capacities. For 19 oxide and nitride films the median was 0.8 too, but that range was 0.5 to 1.6, and it predicted the changes between one laboratory's films no better than assuming none. In–Zn and In–Ga–Zn oxides read 0.45 to 0.75, and no oxide of Hf or Zr could be checked. Other temperatures are nearly unchecked, and the cold values can be much lower still, as Si₃N₄'s was at 100 K.", "at_300_k_w_per_m_k": 0.748, "along_x_y_and_z_at_300_k_w_per_m_k": [0.789, 0.807, 0.648], "by_temperature_w_per_m_k": {"100 K": 0.397, "150 K": 0.536, "200 K": 0.63, "250 K": 0.697, "300 K": 0.748, "400 K": 0.818, "500 K": 0.861, "600 K": 0.89}}, "dielectric_response": {"method": "Perturbation theory in r²SCAN+rVV10 by our DFT code, on a shifted 2×2×2 mesh, with the ions' part from the harmonic modes at Γ. One soft mode can dominate that part in a cell.", "known_error": "These weren't themselves checked against measurements. In 356 oxide cells both constants were a median 2% above those of a method in VASP, whose static constant erred by about 25% against measured oxides. That one was 1.6 to 1.8 times too high for five of nine films with much La or Zr, and only 0.4 to 0.6 of the four highest measured constants, those of Nb₂O₅, SrTa₂O₆, LaLuO₃ and a bismuth borate.", "electronic_dielectric_constant": 2.3, "static_dielectric_constant": 4.53, "mean_born_charges_e": {"Al": 2.73, "Ge": 3.11, "O": -1.62, "Si": 3.2}}, "run_times": ["r²SCAN+rVV10 relaxation, perturbation theory with a field and Allen–Feldman sums in our DFT code (99 atoms): 541 s on 16 vCPUs (AMD EPYC)."]}